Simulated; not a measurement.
{"formula": "MgRuF6", "space_group": "R-3", "property": "Mössbauer parameters", "of": {"nucleus": "99Ru"}, "method": {"name": "r²SCAN", "program": "dft", "known_error": "In our tests its isomer shifts missed 11 measured ones by 0.06 mm/s on average, of a range of 1.9."}, "notes": ["The parameters are for atoms at rest. Velocities are for the γ ray of 89.4 keV. The coupling is eQVzz, for the excited level's tabulated quadrupole moment Q of +231 mb (Stone, IAEA, INDC(NDS)-0833, 2021).", "The hyperfine field rests on the calculated magnetic order, leaves out its orbital and dipolar parts, which can be as large, and isn't given as a value. In our tests on two oxides, with parallel spins, it was 0.9 and 2.9 times the measured one.", "The isomer shift is against Ru metal, from the density at the nucleus by a straight line that is fitted to the measured shifts of 11 sites. Four of those are complex ions, which we calculated in salts of our own choice. We haven't compared this nucleus's calculated couplings with measured ones.", "The gradients are those of the magnetic state, whose order, uneven filling of the orbitals or slight distortion can give a site a gradient or an asymmetry that the structure's symmetry forbids.", "The gradient at Ru depends on how its open d shell is filled, which spin–orbit coupling, left out here, can change. In our tests on four salts of Fe with nearly degenerate d orbitals, the splittings were mostly 1.6 to 3 times too large.", "The remaining notes are on the crystal's structure and ground state.", "r²SCAN can choose the wrong magnetic order, or give one to a crystal that really has none."], "caution": "The crystal's structure or ground state is in some doubt; see the notes after the results.", "values": {"sites": {"Ru": {"isomer_shift_mm_per_s": -0.34, "quadrupole_coupling_mm_per_s": 1.94, "Vzz_1e21_V_per_m2": 25.1, "asymmetry": 0.04, "Vzz_axis": "at 43° to its shortest bond (to F)", "contact_hyperfine_field_T": null}}}, "structure": {"cell": {"a": 5.036, "c": 13.68}, "sites": [["Mg", "3a", 0, 0, 0], ["Ru", "3b", 0, 0, 0.5], ["F", "18f", 0.0075, 0.378, 0.2493]], "relaxed_in": "r²SCAN", "starting_structure": "a calculated one, made by putting other elements into a structure from the Materials Project or the Crystallography Open Database and relaxing it with the learned potential PET-OMat"}, "ground_state": {"method": "r²SCAN", "program": "dft", "energy_above_hull_meV_per_atom": 0, "magnetic_order": "antiferromagnetic", "kind_of_order_is_decided_in_this_method": false}, "notes_on_the_results": {"notes": ["At Ru the calculation gives a contact hyperfine field of size 43.1 T.", "By Löwdin's projections, Ru's d orbitals hold 5.80 electrons, and dxy + dx²−y² − (dxz + dyz)/2 − dz² is +0.70, with z along the axis of Vzz. These counts move charge from anions to cations, so they compare only between sites with like neighbours, and to about 0.03 electron. A positive imbalance makes Vzz more positive, but uneven p orbitals, which aren't counted, often outweigh it.", "The remaining notes are on the crystal's structure and ground state.", "The magnetic order is undecided, since the lowest states are too close to rank with confidence.", "A distortion to a lower symmetry strains the crystal by up to 1.0% and shifts atoms by up to 0.03 Å, which is averaged out in the structure that is given.", "Without a U, the gap in r²SCAN of a compound with moments on an open d shell can be several times too narrow.", "The ground state leaves out spin–orbit coupling, which is strong on Ru, and can change or remove the moments, and with them the order and any gap."]}, "run_times": {"this_property": ["r²SCAN single point with electric field gradients (16 atoms, 210 k-points, spin-polarised): 26 s on 16 vCPUs (AMD EPYC).", "r²SCAN single point (16 atoms, 210 k-points, spin-polarised): 31 s on 16 vCPUs (AMD EPYC).", "Together these used 15 vCPU-minutes."]}}